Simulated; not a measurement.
{"series": "Os adatoms at steps of Os", "what_changes": "the step", "about": "These values are gathered from the members' own records, and the series may have further members that aren't given here. A pair of members is compared in the methods that have both. The methods disagree on it if two put it in opposite orders, each by more than any stated margin, and it's otherwise too close to tell if one is within that margin. Signs are counted likewise. A percentage is null where the mean size is within the margin. Agreement between methods doesn't show that they're right.", "quantities": [{"quantity": "barrier for hopping along the step's foot, in eV", "methods_and_checks": ["Plane-wave PAW in the DFT code. Sites and paths were searched on a learned potential that was corrected to each member's first method, and were converged in every semilocal one, while any hybrid's values are single points. The steps lie only four to six rows apart, and wider terraces weren't tried. That, the slab's thinness and its k-mesh can each move a small value by a large part of itself. A barrier for hopping is the highest saddle on the lowest route that was found from the adatom's lowest site to a copy of it, less that site's energy. Against 5 measured barriers along steps, r²SCAN+rVV10's median error is 35% (0.27 eV), and against 10 measured Ehrlich–Schwoebel barriers it is 0.15 eV (120% of their mean size), with 0.68 eV the worst. PBEsol's are 39% and 136%, and RPBE's 30% and 98%. Always guessing the median measured value would err by 18% and 0.05 eV (44%), so both miss our marks. It was noticed afterwards that one measured descent probably counts from a trap at the step's brink. Counted so, r²SCAN+rVV10's median error falls to 0.10 eV (85%), which still misses. Real steps have kinks, at which descent can be easier."], "members": [{"member": "a B step (with a triangular microfacet) of Os(0001)", "r²SCAN+rVV10": 0.982, "PBEsol": 1.049, "RPBE": 0.936}, {"member": "an A step (with a square microfacet) of Os(0001)", "r²SCAN+rVV10": 1.67, "PBEsol": 1.851, "RPBE": 1.666}], "agreement": {"margin": 0.02, "all methods": {"on_each_member's_sign": {"agree": 2, "disagree": 0}, "on_each_pair's_order": {"agree": 1, "disagree": 0}}, "PBEsol against r²SCAN+rVV10": {"on_each_member's_sign": {"agree": 2, "disagree": 0}, "on_each_pair's_order": {"agree": 1, "disagree": 0}, "mean_difference": 0.124, "mean_absolute_difference_as_percent_of_the_mean_size": 9.4, "mean_absolute_difference_in_changes_between_members_as_percent_of_their_mean_size": 16.6}, "RPBE against r²SCAN+rVV10": {"on_each_member's_sign": {"agree": 2, "disagree": 0}, "on_each_pair's_order": {"agree": 1, "disagree": 0}, "mean_difference": -0.025, "mean_absolute_difference_as_percent_of_the_mean_size": 1.9, "mean_absolute_difference_in_changes_between_members_as_percent_of_their_mean_size": 6.1}}}, {"quantity": "Ehrlich–Schwoebel barrier, by a hop, in eV", "methods_and_checks": ["Plane-wave PAW in the DFT code. Sites and paths were searched on a learned potential that was corrected to each member's first method, and were converged in every semilocal one, while any hybrid's values are single points. The steps lie only four to six rows apart, and wider terraces weren't tried. That, the slab's thinness and its k-mesh can each move a small value by a large part of itself. An Ehrlich–Schwoebel barrier is the descent's saddle less that of the terrace's hop. Against 5 measured barriers along steps, r²SCAN+rVV10's median error is 35% (0.27 eV), and against 10 measured Ehrlich–Schwoebel barriers it is 0.15 eV (120% of their mean size), with 0.68 eV the worst. PBEsol's are 39% and 136%, and RPBE's 30% and 98%. Always guessing the median measured value would err by 18% and 0.05 eV (44%), so both miss our marks. It was noticed afterwards that one measured descent probably counts from a trap at the step's brink. Counted so, r²SCAN+rVV10's median error falls to 0.10 eV (85%), which still misses. Real steps have kinks, at which descent can be easier."], "members": [{"member": "a B step (with a triangular microfacet) of Os(0001)", "r²SCAN+rVV10": -0.056, "PBEsol": -0.094, "RPBE": -0.096}, {"member": "an A step (with a square microfacet) of Os(0001)", "r²SCAN+rVV10": -0.061, "PBEsol": -0.014, "RPBE": -0.15}], "agreement": {"margin": 0.02, "all methods": {"on_each_member's_sign": {"agree": 1, "disagree": 0, "too_close_to_tell": 1}, "on_each_pair's_order": {"agree": 0, "disagree": 1}}, "PBEsol against r²SCAN+rVV10": {"on_each_member's_sign": {"agree": 1, "disagree": 0, "too_close_to_tell": 1}, "on_each_pair's_order": {"agree": 0, "disagree": 0, "too_close_to_tell": 1}, "mean_difference": 0.0045, "mean_absolute_difference_as_percent_of_the_mean_size": 72.6, "mean_absolute_difference_in_changes_between_members_as_percent_of_their_mean_size": null}, "RPBE against r²SCAN+rVV10": {"on_each_member's_sign": {"agree": 2, "disagree": 0}, "on_each_pair's_order": {"agree": 0, "disagree": 0, "too_close_to_tell": 1}, "mean_difference": -0.0645, "mean_absolute_difference_as_percent_of_the_mean_size": 110.3, "mean_absolute_difference_in_changes_between_members_as_percent_of_their_mean_size": null}}}, {"quantity": "Ehrlich–Schwoebel barrier, by exchange, in eV", "methods_and_checks": ["Plane-wave PAW in the DFT code. Sites and paths were searched on a learned potential that was corrected to each member's first method, and were converged in every semilocal one, while any hybrid's values are single points. The steps lie only four to six rows apart, and wider terraces weren't tried. That, the slab's thinness and its k-mesh can each move a small value by a large part of itself. An Ehrlich–Schwoebel barrier is the descent's saddle less that of the terrace's hop. Against 5 measured barriers along steps, r²SCAN+rVV10's median error is 35% (0.27 eV), and against 10 measured Ehrlich–Schwoebel barriers it is 0.15 eV (120% of their mean size), with 0.68 eV the worst. PBEsol's are 39% and 136%, and RPBE's 30% and 98%. Always guessing the median measured value would err by 18% and 0.05 eV (44%), so both miss our marks. It was noticed afterwards that one measured descent probably counts from a trap at the step's brink. Counted so, r²SCAN+rVV10's median error falls to 0.10 eV (85%), which still misses. Real steps have kinks, at which descent can be easier."], "members": [{"member": "a B step (with a triangular microfacet) of Os(0001)", "r²SCAN+rVV10": 0.216, "PBEsol": 0.271, "RPBE": 0.26}, {"member": "an A step (with a square microfacet) of Os(0001)", "r²SCAN+rVV10": -0.209, "PBEsol": -0.144, "RPBE": -0.151}], "agreement": {"margin": 0.02, "all methods": {"on_each_member's_sign": {"agree": 2, "disagree": 0}, "on_each_pair's_order": {"agree": 1, "disagree": 0}}, "PBEsol against r²SCAN+rVV10": {"on_each_member's_sign": {"agree": 2, "disagree": 0}, "on_each_pair's_order": {"agree": 1, "disagree": 0}, "mean_difference": 0.06, "mean_absolute_difference_as_percent_of_the_mean_size": 28.2, "mean_absolute_difference_in_changes_between_members_as_percent_of_their_mean_size": 2.4}, "RPBE against r²SCAN+rVV10": {"on_each_member's_sign": {"agree": 2, "disagree": 0}, "on_each_pair's_order": {"agree": 1, "disagree": 0}, "mean_difference": 0.051, "mean_absolute_difference_as_percent_of_the_mean_size": 24.0, "mean_absolute_difference_in_changes_between_members_as_percent_of_their_mean_size": 3.3}}}, {"quantity": "energy at the step's foot, from the terrace, in eV", "methods_and_checks": ["Plane-wave PAW in the DFT code. Sites and paths were searched on a learned potential that was corrected to each member's first method, and were converged in every semilocal one, while any hybrid's values are single points. The steps lie only four to six rows apart, and wider terraces weren't tried. That, the slab's thinness and its k-mesh can each move a small value by a large part of itself. It is negative where the step's foot binds the adatom more strongly than the terrace does. It wasn't checked against measurements."], "members": [{"member": "a B step (with a triangular microfacet) of Os(0001)", "r²SCAN+rVV10": -0.72, "PBEsol": -0.828, "RPBE": -0.555}, {"member": "an A step (with a square microfacet) of Os(0001)", "r²SCAN+rVV10": -1.629, "PBEsol": -1.635, "RPBE": -1.366}], "agreement": {"margin": 0.02, "all methods": {"on_each_member's_sign": {"agree": 2, "disagree": 0}, "on_each_pair's_order": {"agree": 1, "disagree": 0}}, "PBEsol against r²SCAN+rVV10": {"on_each_member's_sign": {"agree": 2, "disagree": 0}, "on_each_pair's_order": {"agree": 1, "disagree": 0}, "mean_difference": -0.057, "mean_absolute_difference_as_percent_of_the_mean_size": 4.9, "mean_absolute_difference_in_changes_between_members_as_percent_of_their_mean_size": 11.2}, "RPBE against r²SCAN+rVV10": {"on_each_member's_sign": {"agree": 2, "disagree": 0}, "on_each_pair's_order": {"agree": 1, "disagree": 0}, "mean_difference": 0.214, "mean_absolute_difference_as_percent_of_the_mean_size": 18.2, "mean_absolute_difference_in_changes_between_members_as_percent_of_their_mean_size": 10.8}}}, {"quantity": "adsorption energy at the step's foot, in eV", "methods_and_checks": ["Plane-wave PAW in the DFT code. Sites and paths were searched on a learned potential that was corrected to each member's first method, and were converged in every semilocal one, while any hybrid's values are single points. The steps lie only four to six rows apart, and wider terraces weren't tried. That, the slab's thinness and its k-mesh can each move a small value by a large part of itself. An adsorption energy is from the clean slab and the free atom, and is negative where the atom binds. Against 26 measured adsorption energies of metal atoms, nearly all on metals, r²SCAN+rVV10's median error is 26% (0.53 eV; always guessing the measured median gives 15%), and it binds too strongly in 21. That misses our mark of 10%."], "members": [{"member": "a B step (with a triangular microfacet) of Os(0001)", "r²SCAN+rVV10": -7.222, "PBEsol": -8.173, "RPBE": -6.429}, {"member": "an A step (with a square microfacet) of Os(0001)", "r²SCAN+rVV10": -8.224, "PBEsol": -9.072, "RPBE": -7.318}], "agreement": {"margin": 0.02, "all methods": {"on_each_member's_sign": {"agree": 2, "disagree": 0}, "on_each_pair's_order": {"agree": 1, "disagree": 0}}, "PBEsol against r²SCAN+rVV10": {"on_each_member's_sign": {"agree": 2, "disagree": 0}, "on_each_pair's_order": {"agree": 1, "disagree": 0}, "mean_difference": -0.899, "mean_absolute_difference_as_percent_of_the_mean_size": 11.6, "mean_absolute_difference_in_changes_between_members_as_percent_of_their_mean_size": 10.3}, "RPBE against r²SCAN+rVV10": {"on_each_member's_sign": {"agree": 2, "disagree": 0}, "on_each_pair's_order": {"agree": 1, "disagree": 0}, "mean_difference": 0.85, "mean_absolute_difference_as_percent_of_the_mean_size": 11.0, "mean_absolute_difference_in_changes_between_members_as_percent_of_their_mean_size": 11.3}}}]}